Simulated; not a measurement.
{"subject": "A step of wet etching: the Si–Si bond of SiH₂F–SiH₃, attacked in water by HF₂⁻ with NH₄⁺, with 3 further water molecules", "context": "The cluster is a free molecule that stands for one site of silicon, with no lattice to hold it. The etchant is met in buffered HF. Clusters and etchants are crossed systematically, so this needn't be a workable etch, and one step's rate isn't a film's etch rate.", "cluster_smiles": "F[SiH2:1][SiH3:2]", "etchant_smiles": "[F-:3].F.[NH4+]", "numbered_atoms": "1 is the centre, 2 leaves it, and 3 or an atom like it attacks. Protons on N, O, S and halogens are free to move, so the names are of the starting forms.", "total_charge": 0, "method": {"search": "A learned potential (OrbMol-v2), with a correction for the solvent that we fitted to DFT, searched at random for the complexes, intermediates and saddles, with protons passing directly or by way of the other molecules. It kept only paths on which the named etchant breaks the named bond, though a water may bind the centre too, and which leave the cluster's other bonds whole. So an attack by another of the molecules, on another bond or on a capping group may be faster. Most of that search ran on a quicker network that we taught to copy the potential, which then refined the lowest. All structures are closed shells, so no path by way of radicals, or of the solid's own electrons and holes, was searched.", "structures_and_vibrations": "B3LYP-D4 in PySCF, in a C-PCM continuum of water with SMD's radii (but at least 2 Å for metals), then converged the lowest candidates, followed each saddle downhill to both its ends by relaxations in short steps, and gave the vibrations, by differences of its forces. Its basis is def2-SVP on H to F, and def2-TZVP on heavier atoms without the main groups' f functions, with diffuse functions on N, chalcogens and halogens. Every structure, vibration and energy here is from DFT or beyond. ", "energies": "Final energies are single points by PySCF, in the def2-TZVPD basis with density fitting, in SMD's continuum of water at 25 °C, with SMD18's radii for Br and I and at least 2 Å for each metal. Elements past Kr have def2's scalar-relativistic core potentials, and there is no other relativity, no spin–orbit coupling and no counterpoise correction. The second continuum is C-PCM, with 1.2 times the van der Waals radii (1.32 Å for H, and at least 2.4 Å for metals) and no surface tensions. The values in a vacuum are on the same structures. There most ions with two or more negative charges don't bind their last electrons, which only the basis holds in. CCSD(T) is a composite estimate of its basis limit in a vacuum, with ωB97M-V's solvation energy added: Hartree–Fock in quadruple zeta, MP2's correlation extrapolated from triple and quadruple zeta (both by PySCF), and Psi4's DLPNO-CCSD(T) less its local MP2 in triple zeta, with its normal cut-offs, but for a tight one on pairs and looser ones on triples. The bases are jun-cc-pV(n+d)Z for H, B to F and Al to Cl, cc-pwCVnZ for the d block, and aug-cc-pwCVnZ less its highest diffuse shell for the heavier p block, with core potentials from Cu on. The d block's outer cores and the heavier p block's d shells are correlated, and other cores are frozen. On 14 small reactions of ours, the local approximation was 0.014 eV (0.6% of their mean size) from canonical CCSD(T) on average, and at most 0.04 eV (3%), and bound every complex a little too weakly.", "charges_and_bond_orders": "Charges, Wiberg's bond orders (both in intrinsic atomic orbitals) and frontier levels are ωB97M-V's in SMD. Atoms are numbered by their lines in that point's own structure, and angles are in degrees.", "free_energies": "A free energy adds to each method's energy the zero-point and thermal terms of a rigid rotor and harmonic oscillator, with Grimme's free-rotor entropy for soft modes, at 1 mol/L. Each state is the lowest arrangement that was found for it, with no symmetry number or entropy of conformers, so values are for one bond. Changes of conformer and of hydrogen bonds, the moves of protons away from an intermediate's centre or within the reactants' and products' complexes, and a metal's uptake of water are all taken to be fast.", "barriers_and_rates": "The barrier is the largest rise in free energy along the path, from the separate reactants, their complex, or any intermediate that is reached before that rise's top. B3LYP-D4, with estimated thermal terms, judges which minima off the path are so reached. But where such a minimum seemed deep enough to raise the barrier, and its way in lay within about 30 kJ/mol of that top, ωB97M-V at 25 °C settles it for all methods. Every method's barrier is along the path that is lowest by ωB97M-V, which needn't be its own lowest. Rates are Eyring's, with no tunnelling or recrossing. The continuum is that of pure water at 25 °C at every temperature, which is a rough stand-in for a hot or concentrated bath, and its own entropy is counted in the energy. Bringing molecules together costs a gas's entropy here, so a barrier from the separate reactants probably grows too fast with temperature, by roughly 15 kJ/mol in 100 K, and these rates give no reliable activation energy."}, "known_errors": "These calculations missed their check against measurements, in every method. On 31 measured rates of molecules in water, ωB97M-V's barriers are 13 kJ/mol (17%) off on average, which is over a hundredfold in rate. It orders 49 of 53 clearly different pairs of molecules' rates rightly, but its differences are about as far off as the measured ones are large. Against 19 etch rates of Si, Ge and their compounds, each taken as one site's barrier, it's 27 kJ/mol (30%) off, and orders only 16 of 21 clear pairs rightly, so it doesn't predict selectivities. Its 22 activation energies are 30 kJ/mol (51%) too low on average. No molecule tested an oxidation, fluoride's attack on Si, or any bond of Si or Ge but Si–O, and nothing tested HfO₂, ZrO₂, a low-k film or any III–V compound but AlN. For Si–Si and Si–H bonds, ωB97M-V's barriers are 4 kJ/mol (5%) off on average against five etch rates of silicon, in baths with no oxidant. In our own tests, three new searches in place of the one, with an earlier and less thorough way of following them up, moved 102 barriers by 4 kJ/mol (6%) on average, 13 of them by over 10, and by at most 26. Converging and vibrating the structures again in a triple-zeta basis on every atom moved 21 smaller cases' barriers by 1.2 kJ/mol (1.4%) on average, and by at most 4. The forces leave out the grid's response. Adding it, on a finer grid, moved 34 structures' free energies by 0.3 kJ/mol on average (0.4% of a typical barrier), and by at most 3.", "separate_reactants": {"about": "The zero of every level is the cluster alone at 1 mol/L, and the etchant together with its waters at 1 mol/L, each in the continuum. That leaves out the coming together of HF₂⁻ and NH₄⁺ from a dilute bath, whose free energy is +11 kJ/mol by ωB97M-V at 1 mol/L, from three waters round each.", "cluster": {"centre": "Si2", "centre's_charge": 0.93, "centre's_neighbours": [{"atoms": "Si2–Si3", "group": "SiH₃, which leaves", "length_ang": 2.348, "bond_order": 0.98, "charge": 0.37}, {"atoms": "Si2–F1", "group": "F", "length_ang": 1.64, "bond_order": 0.6, "charge": -0.6, "hydrogen_bonds_accepted": 0, "angle_from_the_leaving_atom": 109}, {"atoms": "Si2–H4", "group": "H", "length_ang": 1.483, "bond_order": 0.92, "charge": -0.16, "angle_from_the_leaving_atom": 113}, {"atoms": "Si2–H5", "group": "H", "length_ang": 1.483, "bond_order": 0.92, "charge": -0.16, "angle_from_the_leaving_atom": 113}], "highest_filled_eV": -10.294, "lowest_empty_eV": 0.876}, "etchant_with_its_waters": {"molecules": "HF₂⁻ + NH₄⁺ + 3 H₂O", "highest_filled_eV": -11.541}}, "mechanism": "associative: the centre takes a new group, and the bond breaks afterwards", "lowest_path_found": [{"point": "the reactants' complex", "molecules": "Si₂H₅F + HF₂⁻ + NH₄⁺ + 3 H₂O", "free_energy_at_25_C_kJ_per_mol": {"ωB97M-V": 16.9, "PBE0-D3(BJ)": 20.9, "r²SCAN-D4": 16.9, "LC-ωPBE-D3(BJ)": 19.7, "CCSD(T)": 23.0, "ωB97M-V in C-PCM": 21.4}, "energy_without_thermal_terms_by_ωB97M-V_kJ_per_mol": -31.7, "centre": "Si2", "centre's_charge": 0.9, "centre's_neighbours": [{"atoms": "Si2–Si3", "group": "SiH₃, which leaves", "length_ang": 2.343, "bond_order": 0.97, "charge": 0.37}, {"atoms": "Si2–F1", "group": "F", "length_ang": 1.664, "bond_order": 0.55, "charge": -0.62, "hydrogen_bonds_accepted": 0, "angle_from_the_leaving_atom": 105}, {"atoms": "Si2–H10", "group": "H", "length_ang": 1.477, "bond_order": 0.92, "charge": -0.17, "angle_from_the_leaving_atom": 116}, {"atoms": "Si2–H11", "group": "H", "length_ang": 1.479, "bond_order": 0.92, "charge": -0.17, "angle_from_the_leaving_atom": 116}]}, {"point": "saddle 1", "what": "Between the two ends of its descents, Si2–F5 forms, H15 moves from F5 to O7 and H20 moves from O7 to F4.", "unstable_mode_per_cm": "108i", "that_mode_mostly_changes": ["Si2–F5", "O7–H15", "F5–H15"], "free_energy_at_25_C_kJ_per_mol": {"ωB97M-V": 31.2, "PBE0-D3(BJ)": 30.5, "r²SCAN-D4": 25.4, "LC-ωPBE-D3(BJ)": 29.6, "CCSD(T)": 40.9, "ωB97M-V in C-PCM": 38.3}, "energy_without_thermal_terms_by_ωB97M-V_kJ_per_mol": -20.7, "centre": "Si2", "centre's_charge": 0.89, "centre's_neighbours": [{"atoms": "Si2–Si3", "group": "SiH₃, which leaves", "length_ang": 2.342, "bond_order": 0.98, "charge": 0.36}, {"atoms": "Si2–F1", "group": "F", "length_ang": 1.68, "bond_order": 0.53, "charge": -0.61, "hydrogen_bonds_accepted": 1, "angle_from_the_leaving_atom": 104}, {"atoms": "Si2–F5", "group": "FH", "length_ang": 2.405, "bond_order": 0.13, "charge": -0.59, "hydrogen_bonds_accepted": 0, "angle_from_the_leaving_atom": 77}, {"atoms": "Si2–H10", "group": "H", "length_ang": 1.478, "bond_order": 0.93, "charge": -0.15, "angle_from_the_leaving_atom": 116}, {"atoms": "Si2–H11", "group": "H", "length_ang": 1.474, "bond_order": 0.92, "charge": -0.16, "angle_from_the_leaving_atom": 118}], "other_changing_bonds": [{"atoms": "F4–H20", "length_ang": 1.427, "bond_order": 0.2}, {"atoms": "F5–H15", "length_ang": 1.119, "bond_order": 0.43}, {"atoms": "O7–H15", "length_ang": 1.233, "bond_order": 0.4}, {"atoms": "O7–H20", "length_ang": 1.036, "bond_order": 0.63}]}, {"point": "intermediate 1", "what": "an adduct", "molecules": "Si₂H₅F₂⁻ + HF + NH₄⁺ + 3 H₂O", "free_energy_at_25_C_kJ_per_mol": {"ωB97M-V": 12.0, "PBE0-D3(BJ)": 13.4, "r²SCAN-D4": 9.0, "LC-ωPBE-D3(BJ)": 12.6, "CCSD(T)": 20.2, "ωB97M-V in C-PCM": 16.5}, "energy_without_thermal_terms_by_ωB97M-V_kJ_per_mol": -43.3, "centre": "Si2", "centre's_charge": 0.93, "centre's_neighbours": [{"atoms": "Si2–Si3", "group": "SiH₃, which leaves", "length_ang": 2.349, "bond_order": 0.96, "charge": 0.33}, {"atoms": "Si2–F1", "group": "F", "length_ang": 1.719, "bond_order": 0.47, "charge": -0.67, "hydrogen_bonds_accepted": 0, "angle_from_the_leaving_atom": 98}, {"atoms": "Si2–F4", "group": "F", "length_ang": 2.0, "bond_order": 0.28, "charge": -0.61, "hydrogen_bonds_accepted": 3, "angle_from_the_leaving_atom": 83}, {"atoms": "Si2–H10", "group": "H", "length_ang": 1.482, "bond_order": 0.91, "charge": -0.18, "angle_from_the_leaving_atom": 120}, {"atoms": "Si2–H11", "group": "H", "length_ang": 1.483, "bond_order": 0.91, "charge": -0.19, "angle_from_the_leaving_atom": 119}]}, {"point": "saddle 2", "what": "Between the two ends of its descents, Si2–Si3 breaks.", "unstable_mode_per_cm": "63i", "that_mode_mostly_changes": ["Si2–Si3"], "free_energy_at_25_C_kJ_per_mol": {"ωB97M-V": 72.7, "PBE0-D3(BJ)": 75.6, "r²SCAN-D4": 71.7, "LC-ωPBE-D3(BJ)": 89.2, "CCSD(T)": 81.5, "ωB97M-V in C-PCM": 76.3}, "energy_without_thermal_terms_by_ωB97M-V_kJ_per_mol": 27.1, "centre": "Si2", "centre's_charge": 1.4, "centre's_neighbours": [{"atoms": "Si2–Si3", "group": "SiH₃, which leaves", "length_ang": 3.175, "bond_order": 0.26, "charge": -0.21}, {"atoms": "Si2–F1", "group": "F", "length_ang": 1.645, "bond_order": 0.57, "charge": -0.61, "hydrogen_bonds_accepted": 0, "angle_from_the_leaving_atom": 172}, {"atoms": "Si2–F5", "group": "F", "length_ang": 1.623, "bond_order": 0.61, "charge": -0.58, "hydrogen_bonds_accepted": 0, "angle_from_the_leaving_atom": 73}, {"atoms": "Si2–H10", "group": "H", "length_ang": 1.464, "bond_order": 0.88, "charge": -0.18, "angle_from_the_leaving_atom": 79}, {"atoms": "Si2–H11", "group": "H", "length_ang": 1.463, "bond_order": 0.88, "charge": -0.19, "angle_from_the_leaving_atom": 83}], "other_imaginary_modes_counted_as_real_per_cm": ["24i"]}, {"point": "intermediate 2", "what": "an intermediate with the bond broken and a new group on the centre", "molecules": "SiH₂F₂ + SiH₃⁻ + HF + NH₄⁺ + 3 H₂O", "free_energy_at_25_C_kJ_per_mol": {"ωB97M-V": 65.9, "PBE0-D3(BJ)": 74.2, "r²SCAN-D4": 68.4, "LC-ωPBE-D3(BJ)": 87.4, "CCSD(T)": 72.7, "ωB97M-V in C-PCM": 68.8}, "energy_without_thermal_terms_by_ωB97M-V_kJ_per_mol": 18.7, "centre": "Si2", "centre's_charge": 1.48, "centre's_neighbours": [{"atoms": "Si2–Si3", "group": "SiH₃, which leaves", "length_ang": 4.141, "bond_order": 0, "charge": -0.29}, {"atoms": "Si2–F1", "group": "F", "length_ang": 1.633, "bond_order": 0.59, "charge": -0.61, "hydrogen_bonds_accepted": 0, "angle_from_the_leaving_atom": 94}, {"atoms": "Si2–F5", "group": "F", "length_ang": 1.617, "bond_order": 0.62, "charge": -0.59, "hydrogen_bonds_accepted": 0, "angle_from_the_leaving_atom": 75}, {"atoms": "Si2–H10", "group": "H", "length_ang": 1.462, "bond_order": 0.88, "charge": -0.19, "angle_from_the_leaving_atom": 42}, {"atoms": "Si2–H11", "group": "H", "length_ang": 1.465, "bond_order": 0.89, "charge": -0.19, "angle_from_the_leaving_atom": 160}]}, {"point": "saddle 3", "what": "Between the two ends of its descents, Si2–O9 forms, H15 moves from F4 to O8, H17 moves from O9 to F4 and H22 moves from O8 to Si3.", "unstable_mode_per_cm": "489i", "that_mode_mostly_changes": ["Si3–H22", "O8–H22", "O8–H15", "F4–H15"], "free_energy_at_25_C_kJ_per_mol": {"ωB97M-V": 66.1, "PBE0-D3(BJ)": 73.1, "r²SCAN-D4": 61.2, "LC-ωPBE-D3(BJ)": 85.9, "CCSD(T)": 75.6, "ωB97M-V in C-PCM": 66.9}, "energy_without_thermal_terms_by_ωB97M-V_kJ_per_mol": 27.3, "centre": "Si2", "centre's_charge": 1.48, "centre's_neighbours": [{"atoms": "Si2–Si3", "group": "SiH₃, which leaves", "length_ang": 4.079, "bond_order": 0, "charge": -0.15}, {"atoms": "Si2–F1", "group": "F", "length_ang": 1.635, "bond_order": 0.59, "charge": -0.61, "hydrogen_bonds_accepted": 0, "angle_from_the_leaving_atom": 80}, {"atoms": "Si2–F5", "group": "F", "length_ang": 1.616, "bond_order": 0.62, "charge": -0.59, "hydrogen_bonds_accepted": 0, "angle_from_the_leaving_atom": 73}, {"atoms": "Si2–O9", "group": "OH₂", "length_ang": 2.505, "bond_order": 0.15, "charge": -0.73, "hydrogen_bonds_accepted": 1, "angle_from_the_leaving_atom": 102}, {"atoms": "Si2–H10", "group": "H", "length_ang": 1.463, "bond_order": 0.88, "charge": -0.19, "angle_from_the_leaving_atom": 51}, {"atoms": "Si2–H11", "group": "H", "length_ang": 1.465, "bond_order": 0.89, "charge": -0.18, "angle_from_the_leaving_atom": 173}], "other_changing_bonds": [{"atoms": "Si3–H22", "length_ang": 1.998, "bond_order": 0.4}, {"atoms": "F4–H15", "length_ang": 1.083, "bond_order": 0.46}, {"atoms": "O8–H15", "length_ang": 1.284, "bond_order": 0.36}, {"atoms": "O8–H22", "length_ang": 1.121, "bond_order": 0.52}]}, {"point": "the products' complex", "molecules": "SiH₂F₃⁻ + SiH₄ + NH₄⁺ + 3 H₂O", "free_energy_at_25_C_kJ_per_mol": {"ωB97M-V": -124.8, "PBE0-D3(BJ)": -97.5, "r²SCAN-D4": -111.6, "LC-ωPBE-D3(BJ)": -107.0, "CCSD(T)": -120.1, "ωB97M-V in C-PCM": -118.0}, "energy_without_thermal_terms_by_ωB97M-V_kJ_per_mol": -173.8, "centre": "Si2", "centre's_charge": 1.49, "centre's_neighbours": [{"atoms": "Si2–Si3", "group": "SiH₄, which leaves", "length_ang": 4.432, "bond_order": 0, "charge": 0.58}, {"atoms": "Si2–F1", "group": "F", "length_ang": 1.752, "bond_order": 0.45, "charge": -0.64, "hydrogen_bonds_accepted": 1}, {"atoms": "Si2–F4", "group": "F", "length_ang": 1.656, "bond_order": 0.57, "charge": -0.6, "hydrogen_bonds_accepted": 0}, {"atoms": "Si2–F5", "group": "F", "length_ang": 1.752, "bond_order": 0.45, "charge": -0.64, "hydrogen_bonds_accepted": 1}, {"atoms": "Si2–H10", "group": "H", "length_ang": 1.477, "bond_order": 0.85, "charge": -0.24}, {"atoms": "Si2–H11", "group": "H", "length_ang": 1.477, "bond_order": 0.86, "charge": -0.23}], "imaginary_modes_counted_as_real_per_cm": ["3i"]}], "barrier": {"at_25_C_kJ_per_mol": {"ωB97M-V": 72.7, "PBE0-D3(BJ)": 75.6, "r²SCAN-D4": 71.7, "LC-ωPBE-D3(BJ)": 89.2, "CCSD(T)": 81.5, "ωB97M-V in C-PCM": 76.3}, "range_over_the_methods_kJ_per_mol": 17.5, "that_range_as_percent_of_ωB97M-V's_barrier": 24, "by_ωB97M-V_it_runs": "from the separate reactants to saddle 2", "its_parts_by_ωB97M-V_kJ_per_mol": {"energy_in_a_vacuum": 83.3, "the_continuum": -56.2, "zero_point_energy": 2.6, "thermal_enthalpy": 2.2, "minus_T_times_entropy": 40.8}, "the_same_rise_by_the_structures'_B3LYP-D4_kJ_per_mol": 96.4}, "rates": [{"celsius": 25, "barrier_by_ωB97M-V_kJ_per_mol": 72.7, "log10_of_the_rate_per_second_with_1_mol_per_L_of_etchant_with_its_parts_together": {"ωB97M-V": 0.1, "PBE0-D3(BJ)": -0.4, "r²SCAN-D4": 0.2, "LC-ωPBE-D3(BJ)": -2.8, "CCSD(T)": -1.5, "ωB97M-V in C-PCM": -0.6}}, {"celsius": 80, "barrier_by_ωB97M-V_kJ_per_mol": 81.0, "log10_of_the_rate_per_second_with_1_mol_per_L_of_etchant_with_its_parts_together": {"ωB97M-V": 0.9, "PBE0-D3(BJ)": 0.5, "r²SCAN-D4": 1.0, "LC-ωPBE-D3(BJ)": -1.6, "CCSD(T)": -0.4, "ωB97M-V in C-PCM": 0.3}}], "another_path": {"mechanism": "associative: the centre takes a new group, and the bond breaks afterwards", "points": ["the reactants' complex", "saddle 1", "intermediate 1", {"point": "saddle 4", "what": "Between the two ends of its descents, Si2–Si3 breaks, H15 moves from F5 to O8 and H22 moves from O8 to Si3.", "unstable_mode_per_cm": "691i", "that_mode_mostly_changes": ["Si3–H22", "O8–H22"], "free_energy_at_25_C_kJ_per_mol": {"ωB97M-V": 75.1, "PBE0-D3(BJ)": 78.7, "r²SCAN-D4": 68.6, "LC-ωPBE-D3(BJ)": 89.7, "CCSD(T)": 84.4, "ωB97M-V in C-PCM": 81.8}, "energy_without_thermal_terms_by_ωB97M-V_kJ_per_mol": 35.1, "centre": "Si2", "centre's_charge": 1.49, "centre's_neighbours": [{"atoms": "Si2–Si3", "group": "SiH₃, which leaves", "length_ang": 3.567, "bond_order": 0.06, "charge": -0.12}, {"atoms": "Si2–F1", "group": "F", "length_ang": 1.61, "bond_order": 0.63, "charge": -0.58, "hydrogen_bonds_accepted": 0, "angle_from_the_leaving_atom": 88}, {"atoms": "Si2–F4", "group": "F", "length_ang": 1.617, "bond_order": 0.63, "charge": -0.58, "hydrogen_bonds_accepted": 0, "angle_from_the_leaving_atom": 165}, {"atoms": "Si2–H10", "group": "H", "length_ang": 1.464, "bond_order": 0.89, "charge": -0.18, "angle_from_the_leaving_atom": 75}, {"atoms": "Si2–H11", "group": "H", "length_ang": 1.466, "bond_order": 0.88, "charge": -0.17, "angle_from_the_leaving_atom": 60}], "other_changing_bonds": [{"atoms": "Si3–H22", "length_ang": 1.979, "bond_order": 0.41}, {"atoms": "F5–H15", "length_ang": 1.324, "bond_order": 0.26}, {"atoms": "O8–H15", "length_ang": 1.077, "bond_order": 0.57}, {"atoms": "O8–H22", "length_ang": 1.139, "bond_order": 0.5}], "other_imaginary_modes_counted_as_real_per_cm": ["22i"]}, "the products' complex"], "barrier_at_25_C_kJ_per_mol": {"ωB97M-V": 75.1, "PBE0-D3(BJ)": 78.7, "r²SCAN-D4": 68.6, "LC-ωPBE-D3(BJ)": 89.7, "CCSD(T)": 84.4, "ωB97M-V in C-PCM": 81.8}}, "net_reaction": {"about": "That bond's reaction with the neutral reagent, between separate molecules in the continuum with no explicit water, each at 1 mol/L but for water, which is pure. Against eight measured equilibria, ωB97M-V's net reactions are 28 kJ/mol (109%) too favourable for the four in which HF replaces a borate's OH, and 6 (47%) off on average for the rest. Against the NBS tables (Wagman et al., J. Phys. Chem. Ref. Data 11, Suppl. 2, 1982), ωB97M-V in SMD hydrates a lone HF 14 kJ/mol (43%) too weakly, and a water 4 kJ/mol (16%) too strongly, which by itself makes the side with HF too high.", "smiles": "F + F[SiH2][SiH3] >> F[SiH2]F + [SiH4]", "free_energy_at_25_C_kJ_per_mol": {"ωB97M-V": -147.7, "PBE0-D3(BJ)": -125.5, "r²SCAN-D4": -142.9, "LC-ωPBE-D3(BJ)": -132.2, "CCSD(T)": -144.3, "ωB97M-V in C-PCM": -149.1}, "energy_without_thermal_terms_by_ωB97M-V_kJ_per_mol": -142.9}, "other_saddles_or_held_points": {"about": "These are the structures' own B3LYP-D4 energies, with no thermal terms, above the reactants' complex. None is on the paths above.", "list": [{"between": ["the products' complex", "an intermediate with the bond broken and a new group on the centre"], "is_a_saddle": true, "energy_kJ_per_mol": 50.1, "changing_bonds_ang": ["Si–H 2.16", "O–H 1.17", "O–H 1.26", "O–H 1.05"]}, {"between": ["intermediate 1", "an adduct"], "is_a_saddle": true, "energy_kJ_per_mol": 57.2, "changing_bonds_ang": ["Si–F 2.13", "F–H 1.31", "O–H 1.08"]}, {"between": ["an intermediate with the bond broken and a new group on the centre", "an adduct"], "is_a_saddle": true, "energy_kJ_per_mol": 82.3, "changing_bonds_ang": ["Si–Si 2.94"]}]}, "starts_in_the_search": 8258, "series": ["Si–SiH₃, with H or F on the centre, in which what changes is the number of F groups on the centre", "SiH₂F–SiH₃ with each etchant"], "structures_ang": {"the separate cluster": ["F 0.768 0.328 -2.106", "Si 0.997 -0.154 -0.556", "Si -1.007 0.138 0.632", "H 2.106 0.674 -0.023", "H 1.417 -1.574 -0.622", "H -2.090 -0.667 0.011", "H -0.794 -0.316 2.031", "H -1.397 1.571 0.634"], "the reactants' complex": ["F 3.144 0.923 -2.074", "Si 1.947 0.995 -0.921", "Si 2.221 3.072 0.129", "F 0.159 1.118 0.807", "F -1.955 0.986 -0.054", "N -0.119 -1.532 1.658", "O 0.111 -2.686 -0.905", "O -2.927 -0.944 1.655", "O -1.795 -0.996 -1.924", "H 0.722 0.836 -1.731", "H 2.240 -0.190 -0.086", "H 3.383 3.805 -0.449", "H 1.013 3.917 -0.055", "H 2.472 2.898 1.583", "H -0.917 1.079 0.361", "H 0.062 -2.049 0.765", "H 0.357 -1.983 2.444", "H -1.147 -1.497 1.816", "H 0.208 -0.557 1.537", "H 0.965 -2.481 -1.315", "H -0.537 -2.076 -1.340", "H -3.473 -1.573 1.159", "H -2.724 -0.228 1.016", "H -1.550 -0.601 -2.775", "H -1.860 -0.238 -1.302"], "saddle 1": ["F 1.130 -2.438 1.146", "Si -0.425 -2.032 0.653", "Si -0.273 -2.003 -1.684", "F -0.633 2.112 0.044", "F -2.630 -1.367 -0.037", "N 1.609 1.488 -1.216", "O -2.777 0.961 -0.333", "O 0.764 1.712 2.245", "O 2.635 0.078 1.035", "H -1.221 -3.132 1.236", "H -0.599 -0.743 1.345", "H -1.244 -2.954 -2.284", "H -0.553 -0.640 -2.205", "H 1.093 -2.390 -2.133", "H -2.703 -0.258 -0.162", "H 0.671 1.765 -0.810", "H 2.180 2.323 -1.382", "H 2.088 0.872 -0.520", "H 1.484 0.993 -2.104", "H -1.875 1.439 -0.160", "H -3.420 1.336 0.289", "H 0.211 1.248 2.892", "H 0.171 1.868 1.464", "H 2.325 -0.841 1.108", "H 1.993 0.604 1.574"], "intermediate 1": ["F -0.072 2.306 3.749", "Si -0.074 1.495 2.233", "Si -0.909 -0.569 2.982", "F -0.069 0.582 0.454", "F 1.060 -1.823 -2.980", "N 1.542 -1.526 -0.251", "O -0.461 -0.012 -3.131", "O -2.086 -0.439 -1.022", "O 0.722 1.973 -1.729", "H -0.981 2.460 1.568", "H 1.381 1.650 1.995", "H 0.019 -1.675 2.610", "H -2.220 -0.869 2.340", "H -1.111 -0.632 4.457", "H -1.446 -0.036 -0.392", "H 0.947 -0.720 0.044", "H 1.418 -1.699 -1.271", "H 2.527 -1.317 -0.055", "H 1.269 -2.362 0.277", "H 0.366 -1.006 -3.074", "H 0.025 0.768 -2.745", "H -1.164 -0.198 -2.448", "H -2.877 0.119 -0.973", "H 1.690 1.992 -1.766", "H 0.505 1.538 -0.874"], "saddle 2": ["F -0.527 -0.639 2.860", "Si -1.008 0.384 1.664", "Si -2.179 2.574 -0.314", "F 0.386 -3.018 0.556", "F -1.629 1.568 2.585", "N 2.581 -1.332 1.019", "O -0.212 0.338 -1.813", "O 2.436 0.506 -1.063", "O -0.860 -2.216 -1.333", "H -2.028 -0.398 0.963", "H 0.263 0.754 1.040", "H -2.506 3.088 -1.712", "H -3.598 2.514 0.229", "H -1.748 3.893 0.306", "H -0.647 -1.259 -1.523", "H 2.552 -0.604 0.258", "H 3.469 -1.844 0.979", "H 1.791 -1.995 0.889", "H 2.499 -0.880 1.936", "H -0.780 0.959 -1.265", "H -0.161 -2.666 -0.246", "H 1.491 0.506 -1.351", "H 2.611 1.416 -0.778", "H -0.382 0.592 -2.734", "H -1.814 -2.243 -1.152"], "intermediate 2": ["F 4.147 0.776 1.165", "Si 2.909 0.984 0.120", "Si 0.170 -1.009 2.503", "F -1.115 2.483 -0.250", "F 2.789 -0.500 -0.512", "N -0.113 -1.309 -1.055", "O -2.974 -0.990 -1.332", "O -2.193 0.624 0.772", "O 0.959 1.292 -1.472", "H 1.777 1.320 0.982", "H 3.442 1.938 -0.855", "H 1.603 -1.465 2.250", "H -0.223 -2.103 3.488", "H 0.491 0.083 3.517", "H -1.598 1.654 0.208", "H 0.413 -2.112 -1.414", "H 0.226 1.832 -1.091", "H -0.084 -1.296 -0.009", "H 0.305 -0.417 -1.392", "H -3.600 -1.709 -1.144", "H -3.349 -0.522 -2.096", "H -1.489 0.064 1.233", "H -2.557 0.050 0.054", "H 1.171 1.691 -2.330", "H -1.107 -1.359 -1.342"], "saddle 3": ["F 1.009 -3.308 -0.998", "Si 1.391 -1.719 -0.949", "Si -0.716 -2.069 2.525", "F 1.267 1.797 1.368", "F -0.057 -1.053 -1.217", "N -2.040 1.104 -0.999", "O 0.125 1.786 -2.652", "O -0.911 0.908 1.619", "O 1.997 0.712 -0.946", "H 1.852 -1.522 0.425", "H 2.292 -1.567 -2.095", "H -1.636 -2.594 3.615", "H -0.956 -3.139 1.476", "H 0.610 -2.567 3.073", "H 0.269 1.402 1.510", "H -2.403 0.194 -1.299", "H 1.808 1.141 -0.075", "H -2.800 1.792 -1.029", "H -1.675 1.026 -0.024", "H 0.279 2.737 -2.756", "H 0.871 1.461 -2.093", "H -0.852 -0.158 1.960", "H -1.404 1.380 2.312", "H 2.942 0.855 -1.112", "H -1.263 1.400 -1.641"], "the products' complex": ["F -0.264 2.910 -0.202", "Si -0.407 1.824 1.165", "Si 3.054 -0.926 0.841", "F -1.938 1.426 0.678", "F -0.570 0.737 2.530", "N -2.065 -1.242 -0.533", "O -0.093 1.976 -2.736", "O -0.014 -0.738 -2.367", "O -0.969 -1.899 1.992", "H 0.674 0.981 0.615", "H -0.273 2.968 2.090", "H 2.037 -1.406 1.807", "H 4.247 -1.806 0.906", "H 3.449 0.463 1.175", "H 0.846 -0.914 -1.953", "H -1.664 -1.589 0.370", "H -2.528 -0.344 -0.351", "H -2.746 -1.914 -0.900", "H -1.294 -1.089 -1.230", "H -0.892 2.250 -3.211", "H -0.099 -2.325 1.931", "H 2.493 -0.970 -0.532", "H -0.186 2.362 -1.836", "H -0.774 -0.976 2.267", "H -0.026 0.242 -2.517"], "saddle 4": ["F 0.893 1.233 -0.274", "Si 2.170 0.252 -0.294", "Si 0.711 -1.397 -3.101", "F 3.183 0.906 0.783", "F -2.422 1.067 -0.766", "N -1.346 2.484 1.166", "O -0.519 -1.786 1.596", "O -1.457 -1.128 -0.888", "O -0.074 0.640 2.901", "H 1.799 -1.071 0.209", "H 2.817 0.338 -1.607", "H 0.144 -2.310 -4.170", "H 2.037 -2.087 -2.849", "H 1.178 -0.246 -3.967", "H -1.874 -0.137 -0.834", "H -2.068 2.995 1.684", "H -0.844 1.835 1.816", "H -1.791 1.927 0.375", "H -0.678 3.158 0.781", "H -1.157 -2.342 2.071", "H 0.284 -2.329 1.526", "H -0.605 -1.159 -1.642", "H -1.092 -1.367 0.004", "H -0.172 -0.240 2.472", "H 0.881 0.764 3.009"]}, "run_times": ["search by a learned potential (OrbMol-v2) plus a model of solvation (25 atoms): 692 s on 32 vCPUs (Intel Xeon).", "convergence of saddles, with the descents to their ends, by B3LYP-D4 in C-PCM water, in PySCF, 7 runs (25 atoms): 417 to 860 s each on 8 vCPUs (AMD EPYC).", "relaxation of the lowest candidates by B3LYP-D4 in C-PCM water, in PySCF, 4 runs (25 atoms): 325 to 466 s each on 8 vCPUs (AMD EPYC, Intel Xeon).", "vibrations by B3LYP-D4 in C-PCM water, in PySCF, 9 runs (17 to 25 atoms): 161 to 1,195 s each on 16 vCPUs (AMD EPYC, Intel Xeon).", "def2-TZVPD single points in PySCF, in four functionals in SMD water, and in ωB97M-V also in C-PCM and a vacuum, 14 runs (2 to 25 atoms): 11 to 837 s each on 4 vCPUs (AMD EPYC, Intel Xeon).", "search by a learned potential (OrbMol-v2) plus a model of solvation, 4 runs (2 to 8 atoms): 11 to 25 s each on 4 vCPUs (AMD EPYC).", "relaxation of the lowest candidates by B3LYP-D4 in C-PCM water, in PySCF, 5 runs (2 to 17 atoms): 12 to 150 s each on 4 vCPUs (AMD EPYC).", "vibrations by B3LYP-D4 in C-PCM water, in PySCF, 4 runs (2 to 8 atoms): 7 to 65 s each on 4 vCPUs (AMD EPYC).", "search by a learned potential (OrbMol-v2) plus a model of solvation (17 atoms): 483 s on 16 vCPUs (AMD EPYC)."]}